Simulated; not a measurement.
{"formula": "LuNb6Cl18", "space_group": "R-3", "property": "electric field gradients and quadrupole couplings", "method": {"name": "r²SCAN+rVV10", "program": "dft", "known_error": "In our tests on 74 crystals, none a known magnet or with a U, 83 quadrupole couplings lay typically 10% from the measured ones, but small ones can be far off, and in four salts with nearly degenerate d orbitals Fe's Mössbauer splittings were mostly 1.6 to 3 times too large."}, "notes": ["The gradients are for atoms at rest. Vzz is the tensor's principal value of largest size. A coupling is the size of eQVzz/h, for the isotope's tabulated quadrupole moment Q (Stone, IAEA, INDC(NDS)-0833, 2021). A site's number counts its element's sites in the structure's order.", "Spin–orbit coupling is left out, which can move the gradients at and beside Lu. In our tests it moved some heavy elements' by next to nothing, and Bi's in Bi₂Se₃ by over half.", "The gradients are those of the magnetic state, whose order, uneven filling of the orbitals or slight distortion can give a site a gradient or an asymmetry that the structure's symmetry forbids. Where it makes a site's atoms differ, the largest is given. An NQR line leaves out the hyperfine field of that order, which would split it.", "The remaining notes are on the crystal's structure and ground state.", "r²SCAN+rVV10 can choose the wrong magnetic order, or give one to a crystal that really has none."], "caution": "The crystal's structure or ground state is in some doubt; see the notes after the results.", "values": {"sites": {"Lu": {"Vzz_1e21_V_per_m2": -1.53, "asymmetry": 0.0, "isotope": "175Lu", "quadrupole_coupling_size_MHz": 129, "highest_NQR_line_MHz": 27.6}, "Nb": {"Vzz_1e21_V_per_m2": -6.83, "asymmetry": 0.02, "isotope": "93Nb", "quadrupole_coupling_size_MHz": 52.9, "highest_NQR_line_MHz": 8.81}, "Cl1": {"Vzz_1e21_V_per_m2": 11.0, "asymmetry": 0.33, "Vzz_axis": "at 34° to its shortest bond (to Lu)", "isotope": "35Cl", "quadrupole_coupling_size_MHz": 21.8, "highest_NQR_line_MHz": 11.1}, "Cl2": {"Vzz_1e21_V_per_m2": -7.5, "asymmetry": 0.43, "Vzz_axis": "at 90° to its shortest bond (to Nb)", "isotope": "35Cl", "quadrupole_coupling_size_MHz": 14.8, "highest_NQR_line_MHz": 7.63}, "Cl3": {"Vzz_1e21_V_per_m2": -7.56, "asymmetry": 0.46, "Vzz_axis": "at 89° to its shortest bond (to Nb)", "isotope": "35Cl", "quadrupole_coupling_size_MHz": 14.9, "highest_NQR_line_MHz": 7.72}}}, "structure": {"cell": {"a": 9.215, "c": 25.175}, "sites": [["Lu", "3a", 0, 0, 0], ["Nb", "18f", 0.0421, 0.202, 0.5479], ["Cl", "18f", 0.0338, 0.2452, 0.9411], ["Cl", "18f", 0.0484, 0.2341, 0.3892], ["Cl", "18f", 0.0533, 0.2462, 0.1674]], "relaxed_in": "r²SCAN+rVV10", "starting_structure": "a calculated one from the Materials Project"}, "ground_state": {"method": "r²SCAN+rVV10", "program": "dft", "energy_above_hull_meV_per_atom": 0, "magnetic_order": "ferromagnetic", "kind_of_order_is_decided_in_this_method": false}, "notes_on_the_results": {"notes": ["By Löwdin's projections, Cl1's p orbital along the axis of Vzz holds 1.71 electrons, and the two across it 1.88 each on average; Cl2's p orbital along the axis of Vzz holds 1.84 electrons, and the two across it 1.71 each on average; Cl3's p orbital along the axis of Vzz holds 1.84 electrons, and the two across it 1.72 each on average. These counts move charge from anions to cations, so they compare only between sites with like neighbours, and to about 0.03 electron. In our tests an imbalance of under 0.2 electron followed the gradient poorly.", "The remaining notes are on the crystal's structure and ground state.", "In r²SCAN+rVV10, a gap as narrow as this crystal's is often half the real one, or less."]}, "run_times": {"this_property": ["r²SCAN+rVV10 single point with electric field gradients (25 atoms, 4×4×4 k-mesh, spin-polarised): 47 s on 16 vCPUs (AMD EPYC).", "r²SCAN+rVV10 single point (25 atoms, 4×4×4 k-mesh, spin-polarised): 58 s on 16 vCPUs (AMD EPYC).", "Together these used 28 vCPU-minutes."]}}